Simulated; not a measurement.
{"formula": "Li4TaNb3O12", "space_group": "R3", "property": "refractive index and optical absorption", "method": {"name": "r²SCAN by independent particles, moved to HSE06's gap, without excitons, local fields, phonons or spin–orbit coupling", "program": "dft", "known_error": "In our tests on 54 crystals with direct gaps over 1.2 eV, it missed the refractive index measured below the gap by 3% on average, while Abbe numbers were about a quarter too high, and absorption near the edge was often only half the measured."}, "notes": ["The onsets share the error of HSE06's gap. In our tests on 35 oxides of early transition metals to which it gave over 4 eV, HSE06's gap was always wider than the measured one, mostly an edge of absorption, by 1.0 eV on average.", "Coordinates of k are in the reciprocal axes of the conventional cell.", "The remaining notes are on the crystal's structure and ground state.", "In a wide-gap oxide of Ti, V, Nb, Ta, Mo or W, the gap in r²SCAN is typically 0 to 15% below the measured edge of absorption, by our tests."], "structure": {"cell": {"a": 5.137, "c": 27.725}, "sites": [["Li", "3a", 0, 0, 0], ["Li", "3a", 0, 0, 0.248], ["Li", "3a", 0, 0, 0.4984], ["Li", "3a", 0, 0, 0.7486], ["Ta", "3a", 0, 0, 0.3573], ["Nb", "3a", 0, 0, 0.1076], ["Nb", "3a", 0, 0, 0.6077], ["Nb", "3a", 0, 0, 0.8577], ["O", "9b", 0.0099, 0.3783, 0.4732], ["O", "9b", 0.0105, 0.6318, 0.723], ["O", "9b", 0.0101, 0.6316, 0.2232], ["O", "9b", 0.0108, 0.3799, 0.9732]], "relaxed_in": "r²SCAN", "starting_structure": "an ordered model of a disordered alloy, made by putting other elements into a structure from the Materials Project or the Crystallography Open Database and relaxing it with the learned potential PET-OMat"}, "values": {"refractive_index_at_long_wavelengths": 2.15, "electronic_permittivity": 4.62, "refractive_index_at_589_nm": 2.21, "refractive_index_at_589_nm_by_polarisation": {"across c": 2.24, "along c": 2.15}, "birefringence_at_long_wavelengths": 0.075, "birefringence_at_589_nm": 0.082, "abbe_number": 27, "onset_of_direct_absorption_at_1_per_μm_eV": 5.11, "onset_above_band_gap_eV": 0.07, "onset_of_direct_absorption_at_10_per_μm_eV": 5.33, "direct_absorption_at_589_nm_per_μm": 0, "efficiency_of_an_ideal_solar_cell_0.5_μm_thick_by_direct_absorption_percent": 0.0}, "ground_state": {"method": "r²SCAN", "program": "dft", "energy_above_hull_meV_per_atom": 1, "magnetic_order": "none"}, "notes_on_the_results": {"notes": ["Every transition is moved up by 1.04 eV, which makes the least direct gap 5.09 eV, as in HSE06. The band gap in HSE06 is 5.04 eV, and without phonons nothing is absorbed between the two.", "The transition across r²SCAN's least direct gap, at a point near k = (0.04, 0, 0.23), is weak: its Kane energy 2|p|²/m is 0.36 eV, as a mean over polarisations (0.51 across c and 0.04 along c). That is summed over the 2 transitions within about 0.03 eV of the lowest. The first transition at that point whose mean Kane energy is 1 eV or more lies 0.70 eV higher.", "The polarisations' onsets lie close together: their spread, from where one reaches 1 per μm to where all do, is 0.05 eV.", "Up to 12 eV, the mean ε₂, smoothed, has peaks of 8.6 at 5.9 eV, 8.8 at 6.5 eV and 5.6 at 10.3 eV."]}, "run_times": {"this_property": ["HSE06 single point with band energies (20 atoms, 32 k-points, bands at 6 k-points): 30 s on 16 vCPUs (AMD EPYC).", "r²SCAN single point with independent-particle optics, 2 runs (20 atoms, 98 k-points): 17 s (1 k-point for the optics, 52 empty bands) and 3.0 min (71 empty bands) on 4 vCPUs (AMD EPYC).", "Together these used 21 vCPU-minutes."]}}